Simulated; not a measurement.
{"series": "O as an interstitial, at charge 0, at the grain boundaries of Si (diamond)", "what_changes": "the boundary", "about": "These values are gathered from the members' own records, and the series may have further members that aren't given here. A pair of members is compared in the methods that have both. The methods disagree on it if two put it in opposite orders, each by more than any stated margin, and it's otherwise too close to tell if one is within that margin. Signs are counted likewise. A percentage is null where the mean size is within the margin. Agreement between methods doesn't show that they're right.", "quantities": [{"quantity": "segregation energy, in eV: the guest's lowest form at the boundary less its lowest in the bulk, so negative where it's bound", "methods_and_checks": ["r²SCAN relaxations, from a learned potential's search, with the other methods as single points on those structures, scaled to their own lattices. They're at 0 K, with one guest in a small periodic cell. DD-PBE0 is the dielectric-dependent hybrid, with 8.5% of exact exchange, from r²SCAN's ε∞ of the crystal. A guest is kept to its named sort of site, in the bulk too, though it may prefer another. In our tests on 11 cases in semiconductors, twice the area moved the lowest segregation energy by 0.02 eV on average (5% of the mean size, and at most 0.15 eV). Harder searches on other potentials found a form over 0.05 eV lower, in the bulk or at the boundary, in none of 20 random cases. Too few measurements could be compared to pass or fail our segregation energies in semiconductors. The mean error of r²SCAN was 0.62 eV for 3 enthalpies in polycrystalline Si (52% of their size, with all of ours too weakly bound). The median of three of our higher-energy boundaries stood for a polycrystal."], "members": [{"member": "Σ3 (111)[1-10] symmetric tilt boundary", "r²SCAN": -0.03, "HSE06": -0.03, "DD-PBE0": -0.03, "PBEsol": 0.0}, {"member": "Σ9 (221)[1-10] symmetric tilt boundary", "r²SCAN": -0.51, "HSE06": -0.5, "DD-PBE0": -0.48, "PBEsol": -0.45}, {"member": "Σ5 (310)[001] symmetric tilt boundary", "r²SCAN": -0.58, "HSE06": -0.57, "DD-PBE0": -0.53, "PBEsol": -0.49}, {"member": "Σ5 (210)[001] symmetric tilt boundary", "r²SCAN": -0.82, "HSE06": -0.81, "DD-PBE0": -0.77, "PBEsol": -0.73}, {"member": "Σ3 (112)[1-10] symmetric tilt boundary", "r²SCAN": -0.77, "HSE06": -0.8, "DD-PBE0": -0.76, "PBEsol": -0.71}], "agreement": {"margin": 0.05, "all methods": {"on_each_member's_sign": {"agree": 4, "disagree": 0, "too_close_to_tell": 1}, "on_each_pair's_order": {"agree": 8, "disagree": 0, "too_close_to_tell": 2}}, "HSE06 against r²SCAN": {"on_each_member's_sign": {"agree": 4, "disagree": 0, "too_close_to_tell": 1}, "on_each_pair's_order": {"agree": 9, "disagree": 0, "too_close_to_tell": 1}, "mean_difference": 0.0, "mean_absolute_difference_as_percent_of_the_mean_size": 2.2, "mean_absolute_difference_in_changes_between_members_as_percent_of_their_mean_size": 4.9}, "DD-PBE0 against r²SCAN": {"on_each_member's_sign": {"agree": 4, "disagree": 0, "too_close_to_tell": 1}, "on_each_pair's_order": {"agree": 8, "disagree": 0, "too_close_to_tell": 2}, "mean_difference": 0.028, "mean_absolute_difference_as_percent_of_the_mean_size": 5.2, "mean_absolute_difference_in_changes_between_members_as_percent_of_their_mean_size": 7.6}, "PBEsol against r²SCAN": {"on_each_member's_sign": {"agree": 4, "disagree": 0, "too_close_to_tell": 1}, "on_each_pair's_order": {"agree": 8, "disagree": 0, "too_close_to_tell": 2}, "mean_difference": 0.066, "mean_absolute_difference_as_percent_of_the_mean_size": 12.2, "mean_absolute_difference_in_changes_between_members_as_percent_of_their_mean_size": 8.2}}}]}